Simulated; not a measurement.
{"formula": "CaMnBi2", "space_group": "P4/nmm", "property": "dilute substitutional solute", "of": {"solute": "Sn"}, "method": {"name": "r²SCAN+rVV10 supercell, relaxed in a fixed cell and corrected for its strain", "program": "dft", "known_error": "In pure non-magnetic metals, plain r²SCAN missed 22 measured heats of solution by 0.13 eV on average and up to 0.5, 32 changes of volume by 0.6 Å³ and up to 3.8, with transition metals' the worst, and 18 bindings with a vacancy by 0.07 eV and up to 0.2, and all three heats at saturation were 0.3 to 0.7 eV too high; no compound was checked; no magnet was checked in this functional."}, "notes": ["One atom of Sn took the place of one of Bi or Ca or Mn in an antiferromagnetic supercell of 48 atoms that repeats every 10.0 Å, and the atoms were relaxed in the fixed cell. Each of four unlike sites was calculated.", "An element's sites are numbered in the order in which the structure lists them.", "The values leave out spin–orbit coupling.", "The remaining notes are on the crystal's structure and ground state.", "r²SCAN+rVV10 can give a metal moments that are too large, or that the real one lacks, and can choose the wrong order."], "values": {"replaces": "Bi", "site": ["Bi", "2b", 0.75, 0.25, 0.5], "heat_of_solution_from_its_element_eV": 0.19, "chemical_potential_of_the_replaced_atom_for_that_heat_from_its_element_eV": -0.12, "heat_of_solution_at_saturation_eV": 0.29, "change_of_volume_Å3_per_solute_atom": -3.4}, "structure": {"origin_choice": 2, "cell": {"a": 4.472, "c": 11.052}, "sites": [["Ca", "2c", 0.25, 0.25, 0.2696], ["Mn", "2a", 0.75, 0.25, 0], ["Bi", "2b", 0.75, 0.25, 0.5], ["Bi", "2c", 0.25, 0.25, 0.8404]], "relaxed_in": "r²SCAN+rVV10", "starting_structure": "a measured one from the Crystallography Open Database"}, "ground_state": {"method": "r²SCAN+rVV10", "program": "dft", "energy_above_hull_meV_per_atom": 0, "magnetic_order": "antiferromagnetic"}, "notes_on_the_results": {"notes": ["Its heat of solution on Bi1 is 0.19 eV, counted from grey Sn (space group Fd-3m). That is for the growth of the host that favours the solute most, with a chemical potential, counted from the element at 0 K, of −0.12 eV for Bi, in equilibrium with elemental Mn and solid Ca₂₁Mn₄Bi₁₈. The heat would be 0.31 eV on Bi2, 0.64 eV on Ca and 1.15 eV on Mn, in the growth that favours each. So those differences needn't be site preferences. The Sn prefers the site of Bi1 to that of Ca by 0.60 eV where the host is grown poorest in Bi, the site of Bi1 to that of Ca by 0.33 eV where it is poorest in Ca, and the site of Bi1 to that of Ca by 0.38 eV where it is poorest in Mn. At saturation the heat on Bi1 is 0.29 eV, with chemical potentials, counted from the elements at 0 K, of 0.00 eV for Sn and −0.02 eV for Bi, in equilibrium with elemental Sn, solid Ca₂₁Mn₄Bi₁₈ and solid Mn₃Sn₂ from the Materials Project. The higher the heat at saturation, the less dissolves. r²SCAN+rVV10 puts grey tin about 0.1 eV too low beside the metal, which raises a heat that is counted from it.", "With the Sn on Bi1, relaxing moves the nearest atoms: 4 Bi by 0.02 to 0.13 Å inwards; 4 Ca by 0.03 Å outwards. The Sn ends 0.05 Å off the site, and as nearest neighbours has 4 Bi at 3.00 to 3.17 Å and 4 Ca at 3.41 to 3.45 Å. By the cell's stress and the host's bulk modulus, each atom of Sn would shrink the crystal by 3.4 Å³, or 12% of a mean atom's volume. The Sn itself has next to no moment. The cell has a net moment of 0.65 μB.", "On Bi2 the Sn would change the volume by −4.5 Å³, and has 4 Mn at 2.76 Å and 4 Ca at 3.32 Å. On Ca it would change the volume by +7.3 Å³, and has 8 Bi at 3.18 to 3.58 Å and 4 Mn at 4.03 Å. On Mn it would change the volume by +8.6 Å³, and has 4 Mn at 2.94 to 3.30 Å and 4 Bi at 3.05 to 3.09 Å.", "No site between the atoms was calculated. Each cell was relaxed again after the Sn had been pushed 0.3 Å off its place, so that no symmetry could hold it. That lowered the cell's energy by 0.03 eV for the lone Sn on Bi1, and the results above are for that form. A lower form may still have been missed. Zero-point motion and the entropy of vibrations are left out.", "The remaining notes are on the crystal's structure and ground state.", "Spin–orbit coupling takes the ground state's density of states at the Fermi level from 0.23 to 0.31 per eV per atom."]}, "run_times": {"this_property": ["Choice of a supercell: 2 s on 16 vCPUs (Intel Xeon).", "r²SCAN+rVV10 single point, 10 runs (spin-polarised): from 1.9 min (8 atoms, 720 k-points) to 26 min (48 atoms, 120 k-points) on 16 vCPUs (Intel Xeon), summing to 1.9 h.", "r²SCAN+rVV10 relaxation in a fixed cell, 13 runs (48 atoms, 12 k-points, spin-polarised): from 2.0 min (5 steps) to 9.3 min (6 steps) on 16 vCPUs (Intel Xeon), summing to 59 min.", "Together these used 46 vCPU-hours.", "Its runs, timed or not, include those on the perfect crystal, but not any shared ones behind its elements' energies and its competing phases."]}}